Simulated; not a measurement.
{"formula": "Hf3Te4", "space_group": "C2/m", "property": "orbital make-up of the electronic states", "method": {"name": "r²SCAN+rVV10, with Löwdin's projections of the states", "program": "our DFT code", "known_error": "In our tests on 61 crystals, our DFT code and VASP agreed within 0.05 eV on a centre and 1 point on a share nine times in ten, but another choice of orbitals often changes a share by 10 to 60% of itself, and typically moves a centre by 0.1 eV, or by 0.3 for an early metal's d and 0.7 for a metal's p."}, "notes": ["Our DFT code projects the states on free atoms' orbitals, made orthogonal by Löwdin's method, and our own script averages over energy, so counts and shares are approximate.", "A shell's centre is the mean energy of the middle 80% of its filled states, over all its element's atoms, and its marks are the means around their 10% and 90% points. Its count includes its share of the bonds, so a formally empty shell has one too.", "Energies are from the Fermi level, and states are counted down to −17 eV. A shell may have gaps between its marks, so its centre is a mean and needn't be a level. Weight in a distant band can pull a mark far out, and the centre too.", "Densities of states are of both spins, and are converged to about 5%, except beside narrow peaks and in dips. Those at the Fermi level are averaged over about 0.1 eV, so beside a steep edge they take in its tail.", "The rest of the states lies in shells that aren't named, such as most elements' outer s, or in no orbital, as between the atoms. Most metals' empty p shells aren't projected on, so their neighbours' counts and shares take in part of that weight.", "These states are calculated without spin–orbit coupling, which would split Hf 5d and Te 5p."], "caution": "The crystal's structure or ground state is in some doubt; see the notes after the results.", "structure": {"cell": {"a": 14.946, "b": 3.885, "c": 7.227, "beta": 118.86}, "sites": [["Hf", "2a", 0, 0, 0], ["Hf", "4i", 0.2488, 0, 0.3065], ["Te", "4i", 0.1014, 0, 0.4494], ["Te", "4i", 0.3629, 0, 0.0393]], "relaxed_in": "r²SCAN+rVV10", "starting_structure": "a calculated one from the Alexandria database"}, "values": {"filled_shells": {"Hf 5d": {"electrons_per_atom": 3.2, "centre_eV": -2.86, "lower_mark_eV": null, "upper_mark_eV": -0.3}, "Te 5s": {"electrons_per_atom": 1.7, "centre_eV": -12.3, "lower_mark_eV": -13.2, "upper_mark_eV": -9.6}, "Te 5p": {"electrons_per_atom": 4.3, "centre_eV": -3.98, "lower_mark_eV": -5.9, "upper_mark_eV": -2.3}}, "states_at_the_fermi_level_per_eV_per_atom": 0.41, "mean_states_per_eV_per_atom_in_ranges_from_the_fermi_level": {"−1.5 to 0 eV": 0.39, "−0.3 to 0 eV": 0.53, "0 to 0.3 eV": 0.34, "0 to 1.5 eV": 0.62}, "shares_at_the_fermi_level_percent": {"Hf 5d": 79, "Te 5p": 14, "Te 5s": 1, "the rest": 6}, "states_at_the_fermi_level_per_eV_per_atom_of_its_element": {"Hf 5d": 0.76, "Te 5s": 0.005, "Te 5p": 0.099}}, "ground_state": {"method": "r²SCAN+rVV10", "program": "our DFT code", "energy_above_hull_meV_per_atom": 21, "magnetic_order": "none"}, "notes_on_the_results": {"notes": ["Part of Hf 5d lies far down, among the s bands, which pull its lower mark down to −8.3 eV, so that isn't given as a value.", "Within 1.5 eV of the Fermi level the density of states, per eV and atom and averaged over about 0.1 eV, is highest (1.03) at +0.65 eV. Within 1.5 eV of the Fermi level it is lowest (0.048) at the lower end of that range.", "The remaining notes are on the crystal's structure and ground state.", "Another structure of this formula, one from OQMD in space group P6_3/m, lies 6 meV per atom below the crystal."]}, "run_times": {"this_property": ["Our DFT code, r²SCAN+rVV10 single point with density of states (7 atoms, 600 k-points, 3,564-point k-mesh for the density of states): 73 s on 16 vCPUs (AMD EPYC)."]}}